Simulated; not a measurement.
{"formula": "YNbRh2Bi2", "space_group": "Pmn2_1", "property": "large polarons", "method": {"name": "r²SCAN, by Fröhlich's model and Feynman's solution of it, from the band masses, the Born charges and the vibrations at Γ", "program": "dft", "known_error": "In our tests on six simple semiconductors and halides, the electrons' coupling lay within 20% of the value that follows from measurements in five (listed by Devreese, arXiv:cond-mat/0004497) and was half of it in CuCl (whose measured phonon we took from memory), and holes, edges of d or f bands and compounds of Pb, Bi or Po weren't tested."}, "notes": ["Spin–orbit coupling is left out. Where an edge is made of the levels of Bi, other than s levels, it can change that carrier's mass severalfold, and the other values change with the mass.", "Masses are in electron masses, at the polar phonons' energy from each band edge, and α is the Fröhlich coupling. The model leaves out short-range forces, which can trap a carrier whatever its α.", "Here k is in the reciprocal vectors of the cell that is given."], "caution": "Some of these results are doubtful; see the notes after them.", "values": {"electron_frohlich_coupling": 0.31, "electron_polaron_binding_meV": 7.8, "electron_polaron_mass_m_e": 0.89, "hole_frohlich_coupling": 0.265, "hole_polaron_binding_meV": 6.6, "hole_polaron_mass_m_e": 0.55, "mean_longitudinal_polar_phonon_meV": 25}, "structure": {"cell": {"a": 4.57, "b": 9.1, "c": 6.447}, "sites": [["Y", "2a", 0, 0.1251, 0], ["Nb", "2a", 0, 0.6208, 0.0246], ["Rh", "2a", 0, 0.3917, 0.2824], ["Rh", "2a", 0, 0.8485, 0.237], ["Bi", "2a", 0, 0.1264, 0.4957], ["Bi", "2a", 0, 0.6258, 0.535]], "relaxed_in": "r²SCAN", "starting_structure": "a calculated one from the Open Quantum Materials Database"}, "ground_state": {"method": "r²SCAN", "program": "dft", "energy_above_hull_meV_per_atom": 0, "magnetic_order": "none"}, "notes_on_the_results": {"notes": ["ε∞ is 19.26 and ε₀ is 26.1, and 1/ε∞ − 1/ε₀, as a mean over directions, is 0.0135. The longitudinal polar modes that screen most lie between 20 and 30 meV.", "Electrons, at a point near k = (0.43, 0, 0): the conductivity mass is 0.84, and α uses ⟨√m⟩² = 0.93. Summed over the polar modes, α is 0.31, and with a mean phonon of 25 meV the length √(ħ/2mω) is 12.8 Å. The polaron is bound by 7.8 meV, and its mass is 0.89. With the band's anisotropy, the coupling is taken to add to the polaron's mass as α = 0.35 would in a round band. By direction and band, the masses run from about 0.46 to 1.7 or more, so one mass stands for them only roughly.", "Holes, at Γ: the conductivity mass is 0.52, and α uses ⟨√m⟩² = 0.67. Summed over the polar modes, α is 0.26, and with a mean phonon of 25 meV the length √(ħ/2mω) is 15.2 Å. The polaron is bound by 6.6 meV, and its mass is 0.55. With the band's anisotropy, the coupling is taken to add to the polaron's mass as α = 0.36 would in a round band. By direction and band, the masses run from about 0.24 to 4.3 or more, so one mass stands for them only roughly.", "With so narrow a calculated gap, ε∞ and a light band's mass can be far off, and the polarons' values with them.", "The remaining notes are on the crystal's structure and ground state.", "Spin–orbit coupling narrows the gap in r²SCAN little, if at all. In our tests on such compounds of Pb, Bi or Po, that gap was typically 20 to 30% narrower than HSE06's, which may itself be too wide."]}, "run_times": {"this_property": ["r²SCAN DFPT Γ-point phonons, permittivity and Born charges with their ground state (12 atoms, 96 k-points, further k-points of its own for the field's response): 3.1 min on 16 vCPUs (Intel Xeon).", "r²SCAN single point with band energies, 2 runs (12 atoms, 96 k-points): 14 s (bands at 56 k-points) and 25 s (bands at 98 k-points) on 16 vCPUs (Intel Xeon).", "r²SCAN single point with band energies (12 atoms, 96 k-points, bands at 4 k-points): 10 s on 4 vCPUs (AMD EPYC).", "Together these used 61 vCPU-minutes."]}}